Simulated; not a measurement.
{"formula": "MgMnNi2C", "space_group": "P4/mmm", "property": "optical response and colour of a metal", "method": {"name": "r²SCAN", "program": "dft", "known_error": "In our tests on 21 metals, its reflectance near 633 nm missed the measured one by 4 percentage points in the median, but by 19 to 28 in copper, TiN and AuAl₂, and in an earlier test by 38 in VN."}, "notes": ["The spectrum is that of independent particles, without local fields or spin–orbit coupling. The free electrons' damping isn't calculated, but taken as 0.1 eV. The transitions between bands are smeared by 0.1 eV, and their lifetimes, which would smooth peaks and dips, are left out.", "A reflectance is a flat surface's at normal incidence, and the colour is that of its mirror reflection in daylight. They and ε are means over polarisations. The film is free-standing and has that mean ε, and the sunlight is AM1.5G. The sphere is far smaller than the wavelength, and a value for a range is a mean over photon energy.", "These are the figures of the magnetic order that is given, and can change much with that order. The plasma energy and colour can be far off if the moments are false.", "The lowest plasmon is taken as the first energy at which ε₁ rises through zero with an ε₂ under 2, or under 5 if that zero is sharp. The strongest peak of energy loss can lie far higher. Over 8 eV ε₁ often grazes zero, so the plasmon can be many eV wide, and another zero could have counted. Its energy hasn't been tested against measurement.", "The remaining notes are on the crystal's structure and ground state.", "r²SCAN can give a metal moments that are too large, or that the real one lacks, and can choose the wrong order."], "values": {"unscreened_plasma_energy_of_free_electrons_eV": 2.71, "least_unscreened_plasma_energy_over_polarisations_eV": 2.59, "polarisation_of_plasmon_and_onset": "along c", "lowest_plasmon_eV": 16.51, "interband_onset_eV": null, "reflectance_percent": {"450 nm": 49, "550 nm": 51, "633 nm": 57, "650 nm": 57}, "permittivity_at_633_nm": {"ε1": -0.3, "ε2": 22}, "interband_ε2": {"0.5 eV": 50, "0.75 eV": 25, "1 eV": 15, "1.25 eV": 18, "1.5 eV": 33, "2 eV": 21, "3 eV": 9.9, "5 eV": 6.9}, "plasmonic_quality_−ε1/ε2_at_633_nm": 0.01, "colour_CIELAB": {"L*": 78, "a*": 1, "b*": 3, "C*": 3}, "sunlight_absorbed_by_an_opaque_piece_percent": 47, "daylight_through_a_10_nm_film_percent": 25, "width_of_hyperbolic_range_eV": 0.0, "absorption_of_a_small_sphere_in_water_um2_per_um3": {"400 to 700 nm": 18, "700 to 1350 nm": 4.5}, "mean_interband_ε2_from_800_to_2500_nm": 25}, "structure": {"cell": {"a": 3.862, "c": 3.829}, "sites": [["Mg", "1a", 0, 0, 0], ["Mn", "1c", 0.5, 0.5, 0], ["Ni", "2e", 0, 0.5, 0.5], ["C", "1d", 0.5, 0.5, 0.5]], "relaxed_in": "r²SCAN", "starting_structure": "a calculated one from the Alexandria database"}, "ground_state": {"method": "r²SCAN", "program": "dft", "energy_above_hull_meV_per_atom": 80, "magnetic_order": "antiferromagnetic"}, "notes_on_the_results": {"notes": ["The free electrons' plasma energy is 2.71 eV (2.6 across c and 2.9 along c). The plasmon is given for light polarised along c, where the crystal conducts best. That polarisation's ε₁ first rises through zero at 0.64 eV, but with an ε₂ of 25 that is too damped to count as a plasmon. The lowest zero that is sharp, or has little loss, is the plasmon at 16.51 eV.", "Up to 8 eV, the mean ε₂ of the transitions between bands has local peaks of 53 at 0.4 eV and 33 at 1.5 eV. For light polarised along c, the ε₂ of the transitions between bands is already over 1 at 0.3 eV, the lowest energy that is looked at, so no onset is given. A clear window, in which it stays under 1 just above the plasmon, is looked for only where the plasmon lies under 5 eV.", "At 633 nm, by axis, ε is 2.6 + 25i across c and −6.0 + 18i along c. Depending on the polarisation, it reflects 55% across c and 59% along c, a contrast of 4 points.", "The absorption of a small sphere of it in water has no strong, clear peak between 0.5 and 5 eV, but rises to 54 μm² per μm³ by 5 eV. The sphere's plasmon needs ε₁ near −3.5 and a small ε₂.", "From 6.29 eV to 7.13 eV, ε₁ is negative for one polarisation and positive for another, and that is the widest of several such stretches. But to count as hyperbolic it has to be larger in size than ε₂ in both, and no such range is 0.05 eV wide. Within that stretch it comes nearest at 6.42 eV, where ε is 0.81 + 5.5i across c and −1.1 + 7.2i along c."]}, "run_times": {"this_property": ["r²SCAN single point with independent-particle optics (10 atoms, 784 k-points, 392-point k-mesh for the optics, 134 bands, k·p interpolation between the k-points, spin-polarised): 2.4 min on 4 vCPUs (AMD EPYC)."]}}